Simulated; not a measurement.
{"formula": "SrCa4Mg", "space_group": "Pmma", "property": "magnetic ground state among collinear orders", "method": {"name": "r²SCAN", "program": "dft", "known_error": "On metals with no moment on V to Ni or in an f shell in our tests, it told rightly whether a magnet has a net moment or is an antiferromagnet in 4 of 7, gave moments to 7 of 18 that have no magnetic order, and made weak magnets' moments several times too large. Its competing phases and elements may have used any of our builds. Put on one zero, their energies agreed within 0.13 meV per atom in nine of ten, but about one magnetic run in fifty ended in another state."}, "notes": ["The moments are spins alone, and a site's is that within a sphere whose radius is about 0.4 of its atom's shortest bond.", "A label such as Ca1 counts that element's sites, in the structure's order."], "caution": "Some of these results are doubtful; see the notes after them.", "values": {"magnetic_order": "ferrimagnetic", "kind_of_order_is_decided_in_this_method": true, "net_moment_μB_per_formula_unit": 0.11, "magnetisation_T": 0.005, "site_moments_μB": {"Ca1": 0.07, "Mg": -0.1}, "spin_polarisation_at_fermi_level_percent": -1, "list_of_orders": [{"order": "weak moments", "energy_meV_per_magnetic_atom": 0}, {"order": "no moments", "energy_meV_per_magnetic_atom": 14.1}]}, "structure": {"cell": {"a": 12.067, "b": 4.153, "c": 10.135}, "sites": [["Sr", "2e", 0.25, 0, 0.4308], ["Ca", "2a", 0, 0, 0], ["Ca", "2f", 0.25, 0.5, 0.0823], ["Ca", "4j", 0.0425, 0.5, 0.6874], ["Mg", "2e", 0.25, 0, 0.8077]], "relaxed_in": "r²SCAN", "starting_structure": "a calculated one from the Alexandria database"}, "ground_state": {"method": "r²SCAN", "program": "dft", "energy_above_hull_meV_per_atom": 45}, "notes_on_the_results": {"notes": ["By their coarse meshes of k-points, the list's energies can be several meV off.", "The polarisation is averaged over about 0.1 eV, and is negative since it favours the minority spin.", "The crystal's relaxation moved far from the starting structure.", "Another structure of this formula, one from Alexandria in space group P4/mmm, lies 22 meV per atom below the crystal.", "Spins are opposed in all of the Ca1–Mg pairs at 3.59 Å and in none of the Ca1–Ca1 pairs at 4.15 Å. DFT often gives a metal weak moments that the real one lacks, so this one's may not be real.", "This is the lowest state found from two collinear starts. The list's distances and energies, per magnetic atom, are from rougher runs with fewer k-points, on the structure relaxed from parallel spins. With the two compared states relaxed and with the full k-points, the best other state whose large spins aren't parallel, which has no moments, lies 12.9 meV per magnetic atom higher. The atoms that count as magnetic here are 1/4 of the Ca and all of the Mg."]}}